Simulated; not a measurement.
{"formula": "NbPt3", "space_group": "P2_1/m", "property": "relaxed structure and ground state", "method": {"name": "HSEsol", "program": "dft", "in_general": "The crystal is relaxed with density functional theory in a plane-wave PAW code, using HSEsol, a hybrid of PBEsol with a quarter of exact exchange at short range, with spin. DFT starts from a learned potential's guess (PET-MAD or PET-OMat) where that lies near the starting structure, and from the starting structure too where the guess goes far. A few collinear magnetic orders are tried wherever a moment survives, and the relaxation keeps the starting symmetry unless such an order lowers it. All this is at 0 K, for perfectly ordered crystals, without zero-point energy, spin–orbit coupling, a Hubbard U or long-range dispersion forces. Here r²SCAN relaxes each crystal first and searches its magnetic orders. HSEsol then relaxes it again on a coarser k-mesh, and its energy is corrected to the usual mesh by the change that r²SCAN shows between the two. In HSE06, where we tested it, that leaves an error of about 2 meV per atom in an insulator, and up to 20 in a metal. Where both functionals give a crystal no moments and a gap of over 0.15 eV, and r²SCAN shows that the coarser mesh displaces its structure, that is corrected in the same way.", "caveats": ["HSEsol keeps HSE06's screening length, which HSE06's authors chose partly by its agreement with 13 solids' measured band gaps."]}, "notes": ["HSEsol began from r²SCAN's result, and ran on a coarser k-mesh. Its energy is corrected to the usual mesh by the change that r²SCAN shows between the two, which in a metal leaves it uncertain by 5 to 20 meV per atom."], "values": {"volume_Å3_per_atom": 15.15, "density_g_per_cm3": 18.58, "formation_energy_eV_per_atom": -0.811, "band_gap_eV": 0.0, "magnetic_order": "none"}, "structure": {"cell": {"a": 4.845, "b": 5.51, "c": 9.242, "beta": 100.75}, "sites": [["Nb", "2e", 0.1187, 0.25, 0.3779], ["Nb", "2e", 0.2875, 0.25, 0.8728], ["Pt", "2e", 0.7089, 0.25, 0.1295], ["Pt", "2e", 0.8929, 0.25, 0.625], ["Pt", "4f", 0.2088, 0.0016, 0.1222], ["Pt", "4f", 0.3814, 0.5013, 0.6257]], "relaxed_in": "HSEsol", "starting_structure": "a calculated one from the Materials Project", "before_relaxation": {"space_group": "P2_1/m", "cell": {"a": 4.908, "b": 5.582, "c": 9.37, "beta": 100.65}, "sites": [["Nb", "2e", 0.1201, 0.25, 0.3779], ["Nb", "2e", 0.2867, 0.25, 0.8724], ["Pt", "2e", 0.7069, 0.25, 0.1278], ["Pt", "2e", 0.8907, 0.25, 0.6246], ["Pt", "4f", 0.2083, 0.0016, 0.1228], ["Pt", "4f", 0.3809, 0.5009, 0.6259]]}}, "notes_on_the_results": {"notes": ["Relaxed NbPt₃: space group P2_1/m, 16 atoms in the primitive cell, 15.15 Å³ per atom, 18.58 g/cm³", "Neighbours: Nb1 has 12 Pt at 2.71 to 2.83 Å [anticuboctahedron]. Nb2 has 12 Pt at 2.70 to 2.83 Å [cuboctahedron]. Pt1 has 4 Nb (1 at 2.74, 2 at 2.76 and 1 at 2.83 Å) and 8 Pt at 2.75 to 2.80 Å [cuboctahedron]. Pt2 has 4 Nb (1 at 2.70, 1 at 2.71 and 2 at 2.76 Å) and 8 Pt (2 at 2.74, 2 at 2.80 and 4 at 2.84 Å) [anticuboctahedron]. Pt3 has 8 Pt at 2.74 to 2.84 Å and 4 Nb at 2.77 to 2.83 Å [cuboctahedron]. Pt4 has 8 Pt at 2.74 to 2.84 Å and 4 Nb (1 at 2.77, 2 at 2.78 and 1 at 2.79 Å) [anticuboctahedron]. The shortest Nb–Nb distance is 3.87 Å.", "Formation energy: −0.811 eV per atom, from bcc Nb (space group Im-3m) and fcc Pt (space group Fm-3m, ferromagnetic in the lowest state that our search found in HSEsol, unlike the real metal).", "Magnetism: no moments. No lower state with moments came from a search in r²SCAN, or from a start with high spins in HSEsol.", "r²SCAN had relaxed the crystal to 15.65 Å³ per atom.", "Band gap (HSEsol): none, so it is a metal."]}, "run_times": {"this_calculation": ["r²SCAN single point, 3 runs (16 atoms): from 13 s (140 k-points, light settings) to 36 s (60 k-points) on 4 vCPUs, summing to 68 s.", "r²SCAN single point, 11 runs: from 6 s (16 atoms, 168 k-points, light settings) to 32 s (32 atoms, 84 k-points, spin-polarised, light settings) on 16 vCPUs (AMD EPYC), summing to 3.4 min.", "r²SCAN relaxation (16 atoms, 168 k-points, 5 steps): 29 s on 16 vCPUs (AMD EPYC).", "HSEsol single point (16 atoms, 60 k-points): 3.5 min on 16 vCPUs (Intel Xeon).", "HSEsol single point, 2 runs (16 atoms, 60 k-points, spin-polarised): 4.2 min each on 32 vCPUs (Intel Xeon).", "HSEsol relaxation (16 atoms, 60 k-points, 6 steps): 12 min on 16 vCPUs (AMD EPYC).", "Together these used 9.8 vCPU-hours."]}}